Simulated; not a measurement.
{"property": "energy of a planar fault in a random alloy", "host": "Si", "host_structure": "diamond-cubic", "alloy": "Si(1−x)Ge(x) at x = 0.5", "fault": "intrinsic stacking fault on (1 1 1)", "series": ["The intrinsic stacking fault on (1 1 1) in diamond-cubic Si(1−x)Ge(x)"], "definition": "The energy is the excess over the same cell before it slips, for each unit of area. It's the mean over six planes, each slipped in turn in its three directions, with no atoms changing places, and so with no segregation. The alloy is taken as random, in the host's structure, and needn't be stable so.", "method": "r²SCAN, with plane waves and PAW, in a leaning periodic cell of 144 atoms with no vacuum, and one fault in its 19 Å. The cell is a special quasirandom one of our own making, with as many guests in each plane, annealed so that their pairs, and the changes in those on slipping, are near a random alloy's. Its volume and atoms were relaxed. After each slip the atoms and the cell's height relaxed again. The plane waves faded out smoothly about a cutoff of 360 eV, with Gaussian smearing of 0.02 eV, and energies are taken to zero width. It was relaxed on 2×2×1 k-points, and its energy is on 3×3×2. The DFT code's search for lower electronic states ran on each final structure, and included magnetic ones. HSE06 and PBEsol repeated every slip as single points on r²SCAN's structures, at 300 and 300 eV. The structures were scaled by 0.998 for PBEsol, which brings the pure host to that functional's own volume. HSE06 took the coarser mesh, and its energies add r²SCAN's change from that to the finer one. There is no spin–orbit coupling, and no vibration or temperature. r²SCAN took 3 such cells, from different seeds, and the energy is their mean. The other methods took the first alone, and add r²SCAN's change from that to the mean. The details below are the first's.", "known_errors": "The changes from the pure host missed their check against six measured alloys, of Cu, Ag, Ni and Ge. All fell, as measured, but five fell too far, and the median error was 91% (19 mJ/m²). In Cu that can take the energy below zero, where the measured ones stay positive. The one semiconductor was GeSi, whose measured change is within its own error. Real alloys needn't be random. Denser k-meshes moved three metallic alloys' energies by about 2 mJ/m² or less, which is up to a third of a small one. Six pure metals in this short cell were within 3 mJ/m² of their own records, which is 16% for Ag. Dilute cells from different seeds can be alike, and then understate the error.", "fault_energy_mJ_per_m2": {"r2SCAN": 62.4, "HSE06": 56.5, "PBEsol": 47.1}, "agreement": "The methods agree on the sign. They span 15.3, or 28% of their mean size.", "by_cell_r2SCAN_mJ_per_m2": [62.2, 62.8, 62.2], "by_slip_mJ_per_m2": {"r2SCAN": [62.6, 61.2, 62.1, 61.6, 63.2, 62.8, 63.0, 62.5, 60.6, 62.2, 62.8, 60.6, 65.6, 60.6, 63.3, 61.8, 61.6, 62.1], "HSE06": [57.0, 55.2, 55.8, 55.8, 57.3, 56.8, 57.2, 56.7, 54.9, 56.5, 56.8, 54.0, 60.6, 54.1, 57.4, 55.9, 55.7, 56.1], "PBEsol": [47.5, 45.8, 46.4, 46.4, 47.9, 47.3, 47.7, 47.1, 45.7, 47.1, 47.3, 44.9, 50.9, 45.1, 47.9, 46.6, 46.3, 46.8]}, "standard_deviation_of_single_slips_r2SCAN_mJ_per_m2": 1.2, "at_the_fault_r2SCAN": {"on_the_coarser_mesh_mJ_per_m2": 62.2, "expansion_along_the_normal_ang": 0.038, "bonds_across_a_plane": {"Ge–Ge": {"count": 9.0, "mean_ang": 2.451}, "Ge–Si": {"count": 18.0, "mean_ang": 2.405}, "Si–Si": {"count": 9.0, "mean_ang": 2.367}}}, "before_the_slip_r2SCAN": {"a_ang": 5.553, "a_over_the_host's": 1.0199, "bonds_in_the_cell": {"Ge–Ge": {"count": 71.0, "mean_ang": 2.446}, "Ge–Si": {"count": 146.0, "mean_ang": 2.403}, "Si–Si": {"count": 71.0, "mean_ang": 2.367}}, "mean_bader_charges_e": {"Si": 0.18, "Ge": -0.18}, "cell_ang": [[11.779, -6.801, 0.0], [0.0, 13.602, 0.0], [0.0, 0.0, 19.236]], "atoms_ang": ["Si 1.925 1.164 0.395", "Si 3.921 4.525 0.355", "Ge 5.866 1.155 0.432", "Ge 7.840 4.500 0.362", "Ge 9.858 1.131 0.409", "Ge -0.014 11.361 0.419", "Ge 1.988 7.898 0.370", "Si 3.918 -2.252 0.440", "Ge 5.867 7.923 0.389", "Si 7.842 -2.270 0.401", "Si 9.834 -5.668 0.429", "Si 0.049 4.536 0.404", "Ge 1.949 1.121 2.806", "Ge 3.932 4.494 2.772", "Si 5.861 1.099 2.833", "Ge 7.867 4.529 2.796", "Si 9.829 1.132 2.808", "Si 0.034 11.353 2.824", "Ge 1.993 7.951 2.816", "Si 3.913 -2.257 2.809", "Ge 5.893 7.974 2.838", "Ge 7.809 -2.271 2.802", "Si 9.814 -5.632 2.796", "Si 0.011 4.507 2.765", "Si 3.939 2.232 3.581", "Ge 5.889 5.669 3.650", "Ge 7.847 2.224 3.599", "Ge 9.855 5.700 3.595", "Ge -0.018 9.097 3.642", "Si 1.972 -1.162 3.611", "Si 3.931 9.119 3.610", "Si 5.841 -1.135 3.609", "Si 7.881 -4.535 3.629", "Ge 9.843 -1.135 3.565", "Si -0.026 2.285 3.563", "Ge 1.944 5.641 3.621", "Ge 3.928 2.260 5.978", "Si 5.906 5.693 6.048", "Ge 7.886 2.275 6.040", "Ge 9.785 5.652 6.039", "Si 0.011 9.077 6.058", "Si 1.966 -1.179 5.984", "Ge 3.922 9.107 6.012", "Si 5.880 -1.172 5.972", "Si 7.849 -4.535 6.008", "Ge 9.854 -1.151 6.015", "Ge -0.040 2.283 5.968", "Si 1.946 5.694 6.016", "Ge 0.030 -0.017 6.791", "Ge 1.949 3.436 6.802", "Ge 3.925 -0.054 6.824", "Ge 5.892 3.435 6.851", "Ge 7.823 -0.033 6.797", "Si 9.850 3.386 6.842", "Si 0.029 6.825 6.796", "Si 1.947 10.213 6.829", "Ge 3.920 6.788 6.826", "Si 5.913 -3.389 6.773", "Si 7.830 6.826 6.825", "Si 9.782 -3.418 6.796", "Ge 0.045 0.006 9.234", "Ge 1.984 3.400 9.252", "Si 3.924 -0.011 9.245", "Si 5.851 3.389 9.251", "Ge 7.792 0.001 9.240", "Si 9.814 3.412 9.195", "Ge 0.023 6.793 9.196", "Si 2.003 10.214 9.199", "Si 3.932 6.756 9.230", "Ge 5.877 -3.372 9.184", "Si 7.845 6.786 9.190", "Ge 9.808 -3.369 9.197", "Si 2.010 1.123 10.015", "Si 3.951 4.541 10.057", "Si 5.832 1.154 10.019", "Ge 7.835 4.519 10.023", "Ge 9.806 1.164 9.999", "Ge 0.017 11.290 10.025", "Ge 2.016 7.951 10.039", "Si 3.908 -2.252 10.027", "Ge 5.883 7.906 9.988", "Si 7.836 -2.261 10.002", "Ge 9.792 -5.679 10.021", "Si 0.009 4.537 10.001", "Ge 2.009 1.131 12.408", "Si 3.938 4.549 12.434", "Ge 5.869 1.183 12.429", "Si 7.818 4.530 12.444", "Ge 9.818 1.205 12.444", "Si 0.007 11.290 12.426", "Si 1.979 7.944 12.454", "Si 3.913 -2.321 12.404", "Ge 5.849 7.895 12.438", "Ge 7.845 -2.272 12.385", "Si 9.815 -5.691 12.415", "Ge 0.044 4.569 12.394", "Si 3.914 2.324 13.249", "Si 5.881 5.633 13.248", "Si 7.840 2.309 13.248", "Ge 9.816 5.640 13.192", "Si 0.043 9.074 13.219", "Ge 1.963 -1.180 13.229", "Si 3.905 9.066 13.244", "Ge 5.845 -1.144 13.227", "Ge 7.862 -4.566 13.216", "Ge 9.820 -1.107 13.213", "Ge -0.008 2.256 13.198", "Si 2.014 5.695 13.203", "Si 3.905 2.280 15.612", "Si 5.885 5.684 15.621", "Si 7.823 2.243 15.615", "Ge 9.782 5.677 15.638", "Ge 0.048 9.091 15.621", "Si 1.974 -1.170 15.633", "Si 3.934 9.078 15.622", "Si 5.890 -1.146 15.630", "Ge 7.806 -4.542 15.654", "Ge 9.782 -1.108 15.646", "Ge 0.042 2.277 15.642", "Ge 2.024 5.653 15.615", "Ge 0.026 -0.026 16.472", "Si 2.006 3.394 16.452", "Ge 3.922 0.000 16.395", "Ge 5.870 3.403 16.424", "Si 7.801 0.012 16.404", "Ge 9.787 3.369 16.444", "Ge 0.026 6.795 16.460", "Si 2.015 10.215 16.413", "Si 3.971 6.829 16.419", "Si 5.847 -3.373 16.408", "Si 7.813 6.793 16.414", "Ge 9.809 -3.405 16.460", "Si -0.005 0.039 18.878", "Si 1.973 3.401 18.828", "Ge 3.872 0.001 18.850", "Si 5.852 3.404 18.829", "Ge 7.845 -0.012 18.815", "Si 9.824 3.389 18.840", "Si 0.023 6.762 18.855", "Ge 1.991 10.215 18.814", "Si 3.940 6.757 18.791", "Ge 5.868 -3.364 18.815", "Ge 7.884 6.812 18.809", "Ge 9.833 -3.394 18.898"]}, "run_times": ["r²SCAN relaxation of the perfect crystal, in the DFT code (2 atoms): 6 s on 8 vCPUs (AMD EPYC).", "r²SCAN relaxation and single point of the perfect alloy, in the DFT code, 3 runs (144 atoms): 398 to 434 s each on 16 vCPUs (AMD EPYC).", "r²SCAN relaxation and single point of the alloy, slipped on one plane, in the DFT code, 54 runs (144 atoms): 297 to 453 s each on 16 vCPUs (AMD EPYC).", "HSE06 single points on r²SCAN's structures, in the DFT code (144 atoms): 150 s on one H200.", "PBEsol search for the perfect crystal's volume, in the DFT code (2 atoms): 4 s on 8 vCPUs (AMD EPYC).", "PBEsol single points on r²SCAN's structures, in the DFT code, 19 runs (144 atoms): 119 to 174 s each on 16 vCPUs (AMD EPYC)."]}